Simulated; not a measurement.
{"formula": "CaGe(BO3)2", "space_group": "R-3", "property": "point defect", "of": {"defect": "interstitial H"}, "method": {"name": "HSE06 supercell at one k-point, with the atoms held where r²SCAN left them after a search in PBEsol, and corrected for its size", "program": "VASP 6.6.1, with our DFT code for the band gap and the permittivities, and pydefect 0.10.1 for the correction", "known_error": "Hydrogen's levels were 0.09 eV from measured ones on average in eight semiconductors, though in wide gaps it came out deep where a shallow state is also seen."}, "notes": ["Charges from +1 to −1 were calculated, in a supercell of 110 atoms whose images lie 10.8 Å apart. There, at one mean-value k-point, away from Γ, VASP relaxed ten defect structures with PBEsol, and then, with r²SCAN, the best at each charge that the defect held. A relaxation stops, often at its first step in the second functional, once it is predicted to gain under 4 meV more in the first or 8 meV in the second, and that gain is counted. One that runs out of steps may have up to 50 meV left. The size correction (after Kumagai and Oba) uses a static permittivity of 7.5 to 9.4 by axis.", "Only its likeliest places were calculated, so a lower one may have been missed. Only the nearest neighbours are listed, so longer bonds may be left out.", "The remaining notes are on the crystal's structure and ground state.", "The gap in r²SCAN is typically 20 to 30% too narrow, by our tests."], "caution": "Some of these results are doubtful; see the notes after them.", "structure": {"cell": {"a": 4.708, "c": 15.637}, "sites": [["Ca", "3a", 0, 0, 0], ["Ge", "3b", 0, 0, 0.5], ["B", "6c", 0, 0, 0.2335], ["O", "18f", 0.0207, 0.4013, 0.9042]], "relaxed_in": "r²SCAN", "starting_structure": "a calculated one, made by putting other elements into a structure from the Materials Project or the Crystallography Open Database and relaxing it with the learned potential PET-OMat"}, "values": {"host_band_gap_eV": 6.7, "stable_charges": [1, -1], "transition_levels": [{"charges": "+1/-1", "above_valence_band_eV": 4.36, "below_conduction_band_eV": 2.35}]}, "ground_state": {"method": "r²SCAN", "program": "our DFT code", "energy_above_hull_meV_per_atom": 6, "magnetic_order": "none"}, "notes_on_the_results": {"notes": ["VASP then ran HSE06 on three of the defect's structures and on the perfect cell, with the atoms held. Those are the states that were stable in r²SCAN or might become so, and the hybrid hasn't tested any other charge. The valence-band top is the perfect cell's highest level, moved by r²SCAN's step from its k-point to the true top, and the gap of 6.7 eV is HSE06's by our DFT code.", "As the Fermi level rises through the gap, the defect's charge goes from +1 to −1. (+1/−1) lies 4.36 eV above the valence-band top and 2.35 eV below the conduction-band bottom. It takes more than one electron at once (negative U), and there the charge 0 lies 0.85 eV higher.", "Counting from the valence-band top, the study from r²SCAN's energies, in the same gap, has (+1/−1) at 4.30 eV.", "At a charge of +1, it has 1 O at 1.00 Å. At a charge of −1, it has 1 B at 1.22 Å.", "HSE06 often makes so wide a gap too narrow, by a few tenths of an eV or, in the widest, by over 2 eV, so levels may lie further from one edge or both than is given, and one just inside the true gap may be missed."]}, "run_times": {"this_property": ["Our DFT code, r²SCAN single point (10 atoms, 100 k-points): 3 s on 4 vCPUs (Intel Xeon 6975P-C).", "Our DFT code, HSE06 single point with band energies (10 atoms, 4×4×4 k-mesh, bands at 1 k-point): 20 s on 16 vCPUs (Intel Xeon).", "Our DFT code, r²SCAN single point with band energies (10 atoms, 196 k-points, bands at 4 k-points): 4 s on 4 vCPUs (AMD EPYC).", "Our DFT code, r²SCAN DFPT Γ-point phonons, permittivity and Born charges with their ground state (10 atoms, 100 k-points, further k-points of its own for the field's response): 17 s on 4 vCPUs (Intel Xeon 6975P-C).", "pydefect, finite-size charge corrections, 12 runs: 2 to 4 s each on 4 vCPUs (AMD EPYC), summing to 30 s.", "Its runs, timed or not, include those on the perfect crystal, and the semilocal search for the defect's structures."]}}